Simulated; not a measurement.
{"formula": "Pb3Se2At2", "space_group": "C2/m", "property": "refractive index and optical absorption", "method": {"name": "r²SCAN with spin–orbit coupling, by independent particles, with the shift that would give HSE06's gap without the coupling, and without excitons, local fields or phonons", "program": "dft", "known_error": "In our tests it missed 15 measured gaps of compounds of Tl, Pb or Bi by 0.4 eV on average, mostly too low, and eight refractive indices were 4% too high."}, "notes": ["Each transition is smeared by 0.1 eV, which limits how well an onset is placed.", "In our tests on five halides of Tl or Pb, HSE06's gap with the coupling was 0.4 to 1.0 eV narrower than the measured one.", "The remaining notes are on the crystal's structure and ground state.", "Nearly all the compounds of At from which the hull is built are copies of like elements' compounds, so a missing competing phase is likelier than usual.", "Spin–orbit coupling, left out unless a result names it, is strong in At. In our r²SCAN tests it raised four astatides' formation energies by 0.2 eV per At atom, lowered KAtF₄'s by as much, and narrowed the astatides' gaps by up to 0.9 eV.", "The ground state's two gaps alone don't show whether spin–orbit coupling has inverted the bands.", "Without spin–orbit coupling, the gap in r²SCAN+rVV10 of a compound of Pb, Bi or Po can be far wider than the real one, as it is in PbTe and Bi₂Te₃.", "With spin–orbit coupling a gap in r²SCAN+rVV10 is usually too narrow, unless the bands are inverted, so it needn't be nearer the real one than the gap without."], "values": {"refractive_index_at_long_wavelengths": 3.68, "electronic_permittivity": 13.5, "refractive_index_at_589_nm": 4.4, "refractive_index_at_589_nm_by_polarisation": {"at 44° from c": 4.13, "along b": 4.4, "at 35° from a": 4.68}, "birefringence_at_long_wavelengths": 0.231, "birefringence_at_589_nm": 0.548, "abbe_number": null, "onset_of_direct_absorption_at_1_per_μm_eV": 0.89, "onset_above_band_gap_eV": 0.1, "onset_of_direct_absorption_at_10_per_μm_eV": 1.52, "direct_absorption_at_589_nm_per_μm": 37, "efficiency_of_an_ideal_solar_cell_0.5_μm_thick_by_direct_absorption_percent": 23.9}, "structure": {"cell": {"a": 14.477, "b": 4.379, "c": 8.19, "beta": 98.39}, "sites": [["Pb", "2a", 0, 0, 0], ["Pb", "4i", 0.2452, 0, 0.781], ["Se", "4i", 0.3691, 0, 0.0926], ["At", "4i", 0.113, 0, 0.3793]], "relaxed_in": "r²SCAN+rVV10", "starting_structure": "a guess, made by putting other elements into another crystal's structure, with its cell estimated from like compounds, by learned potentials and a fit to DFT's volumes"}, "ground_state": {"method": "r²SCAN+rVV10", "program": "dft", "energy_above_hull_meV_per_atom": 32, "magnetic_order": "none"}, "notes_on_the_results": {"notes": ["Every transition is moved up by 0.18 eV, which without the coupling would make the least direct gap 1.55 eV, as in HSE06. The coupling narrows r²SCAN's least direct gap by 0.68 eV, to 0.69 eV, which the shift makes 0.86 eV. It narrows r²SCAN's band gap by 0.74 eV, and the same change turns the 1.54 eV in HSE06 into 0.79 eV.", "The polarisations' onsets lie close together: their spread, from where one reaches 1 per μm to where all do, is 0.08 eV.", "Up to 8 eV, the mean ε₂, smoothed by 0.1 eV, has a peak of 18 at 2.7 eV.", "Light of 589 nm lies above the direct gap, so the index there is the real part of a complex one, which we haven't tested and which can change fast with the wavelength. The mean index doesn't rise from 656 nm to 486, where it is 4.38 and 3.83, so it has no Abbe number.", "Sunlight (AM1.5G) offers 54.9 mA/cm² above the band gap of 0.79 eV, of which a film 500 nm thick on a mirror, with no reflection at its front, absorbs 51.0 by direct transitions. With only the radiative loss of a perfect absorber with that gap, a film's efficiency would be 23.9%.", "Without the coupling, by the same functional and shift, absorption would reach 1 per μm at 1.71 eV, which is 0.17 eV above its band gap of 1.54 eV; the spread between polarisations would be 0.44 eV; at 589 nm the absorption would be 3.2 per μm and the index 4.06; a film's efficiency would be 26.0%."]}, "run_times": {"this_property": ["r²SCAN single point, 2 runs (7 atoms): 15 s (48 k-points) and 34 s (162 k-points) on 4 vCPUs (Intel Xeon).", "r²SCAN single point with band energies, 3 runs (7 atoms, 48 k-points): from 27 s (bands at 43 k-points) to 37 s (bands at 86 k-points) on 4 vCPUs (Intel Xeon), summing to 93 s.", "HSE06 single point with band energies (7 atoms, 72 k-points, bands at 7 k-points): 69 s on 16 vCPUs (Intel Xeon).", "r²SCAN+SOC single point with band energies (7 atoms, 48 k-points, with a search for the band edges over many further k-points): 7.1 min on 16 vCPUs (Intel Xeon).", "r²SCAN+SOC single point with independent-particle optics (7 atoms, 225 k-points, 1,800-point k-mesh for the optics, 88 empty bands): 27 min on 32 vCPUs (Intel Xeon).", "r²SCAN single point with independent-particle optics (7 atoms, 225 k-points, 1,800-point k-mesh for the optics, 44 empty bands): 3.6 min on 16 vCPUs (Intel Xeon).", "r²SCAN single point with independent-particle optics (7 atoms, 80 k-points, 44 empty bands, k·p interpolation between the k-points): 13 min on 4 vCPUs (Intel Xeon).", "Together these used 19 vCPU-hours."]}}